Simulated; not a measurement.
{"formula": "OsBrCl4", "space_group": "P-1", "property": "Bader charges", "method": {"name": "r²SCAN+rVV10, with Bader's analysis of the density", "program": "our DFT code", "known_error": "In our tests on over 100 crystals, our DFT code's and VASP's mean charges of an element differed by 0.01 e in the median, and by about 0.3 e at most, in perchlorates, where our DFT code's match a calculation with all the electrons."}, "notes": ["Sites are numbered by element in the order of the structure's list, and are given only where an element's atoms differ by 0.05 e or more.", "A Bader charge is not an oxidation state: in a salt it's usually smaller, and in an alloy it also counts how the atoms share the space.", "Our own script averages the atoms' charges, and gives any maximum of the density on a bond between two like atoms of a non-metal or metalloid to those atoms.", "The values leave out spin–orbit coupling.", "The remaining notes are on the crystal's structure and ground state.", "Without a U, the gap in r²SCAN+rVV10 of a compound with moments on an open d shell can be several times too narrow.", "With spin–orbit coupling a gap in r²SCAN+rVV10 is usually too narrow, so it needn't be nearer the real one than the gap without.", "The magnetic orders were compared without spin–orbit coupling, which is strong on Os, and can change which is lowest.", "r²SCAN+rVV10 can choose the wrong magnetic order, or give one to a crystal that really has none."], "values": {"mean_charges_e": {"Os": 1.57, "Br": -0.13, "Cl": -0.36}, "charges_of_unlike_sites_e": {"Cl1": -0.35, "Cl2": -0.39, "Cl3": -0.37, "Cl4": -0.32}, "mean_basin_volumes_Å3": {"Os": 13.5, "Br": 30.5, "Cl": 26.7}}, "structure": {"cell": {"a": 6.03, "b": 6.684, "c": 8.996, "alpha": 108.97, "beta": 90.04, "gamma": 116.85}, "sites": [["Os", "2i", 0.0987, 0.2068, 0.2103], ["Br", "2i", 0.0858, 0.8108, 0.5588], ["Cl", "2i", 0.1169, 0.6185, 0.852], ["Cl", "2i", 0.2493, 0.1824, 0.9542], ["Cl", "2i", 0.3051, 0.0091, 0.2482], ["Cl", "2i", 0.4415, 0.5659, 0.3294]], "relaxed_in": "r²SCAN+rVV10", "starting_structure": "a calculated one from the Open Quantum Materials Database"}, "ground_state": {"method": "r²SCAN+rVV10", "program": "our DFT code", "energy_above_hull_meV_per_atom": 0, "magnetic_order": "antiferromagnetic"}, "run_times": {"this_property": ["Our DFT code, r²SCAN+rVV10 single point with Bader charges (24 atoms, 72 k-points, spin-polarised): 2.2 min on 16 vCPUs (Intel Xeon)."]}}